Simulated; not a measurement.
{"formula": "RbGdSe2", "space_group": "R-3m", "property": "infrared spectrum", "method": {"name": "r²SCAN+rVV10, from the harmonic vibrations at Γ and the Born charges, with those charges from Berry phases, and with the electronic permittivity in PBEsol", "program": "dft", "known_error": "In our tests of r²SCAN on 200 measured infrared and Raman lines of 41 crystals, half of the frequencies were within 1.6% and nine in ten within 7%, soft ones worst, but no intensity was compared with a measurement; none of those tests was on a magnet."}, "notes": ["By symmetry, the optical modes are A1g + Eg, seen in Raman spectra alone; and 2A2u + 2Eu, seen in infrared spectra alone.", "Only a few kinds of bond are examined in naming a mode's motion, so it may also stretch others.", "The magnetic order has less symmetry than the atoms, and the modes are averaged over its domains, so any splitting that it causes is left out.", "The lines are at their harmonic, transverse frequencies. Stability away from Γ wasn't calculated. Intensities are areas, averaged over directions and for a mole of the formula as it's written. A relative one has the largest as 100, and is null where symmetry forbids the line. Brackets give the direction of the field that is absorbed. Only the main shares of the kinetic energy are given.", "The remaining notes are on the crystal's structure and ground state.", "The gap in r²SCAN+rVV10 is typically 20 to 30% too narrow, by our tests.", "r²SCAN+rVV10 can choose the wrong magnetic order, or give one to a crystal that really has none."], "caution": "Some of these results are doubtful; see the notes after them.", "values": {"infrared_active_lines": 4, "strongest_line_cm-1": 125, "its_intensity_km_per_mol": 609, "total_intensity_km_per_mol": 747, "highest_polar_longitudinal_frequency_cm-1": 197, "lines": [{"frequency_cm-1": 72, "symmetry": "Eu (⊥ c)", "relative_intensity": 0, "raman_active": false, "kinetic_energy": "Rb 75%, Gd 22%"}, {"frequency_cm-1": 112, "symmetry": "A2u (∥ c)", "relative_intensity": 10, "raman_active": false, "kinetic_energy": "Rb 78%, Se 16%"}, {"frequency_cm-1": 125, "symmetry": "Eu (⊥ c)", "relative_intensity": 100, "raman_active": false, "kinetic_energy": "Se 58%, Gd 38%", "motion": "stretches Gd–Se"}, {"frequency_cm-1": 127, "symmetry": "Eg", "relative_intensity": null, "raman_active": true, "kinetic_energy": "Se 100%"}, {"frequency_cm-1": 163, "symmetry": "A1g", "relative_intensity": null, "raman_active": true, "kinetic_energy": "Se 100%"}, {"frequency_cm-1": 174, "symmetry": "A2u (∥ c)", "relative_intensity": 13, "raman_active": false, "kinetic_energy": "Gd 54%, Se 45%", "motion": "stretches Gd–Se"}]}, "structure": {"cell": {"a": 4.242, "c": 23.685}, "sites": [["Rb", "3a", 0, 0, 0], ["Gd", "3b", 0, 0, 0.5], ["Se", "6c", 0, 0, 0.233]], "relaxed_in": "r²SCAN+rVV10", "starting_structure": "a measured one from the Crystallography Open Database"}, "ground_state": {"method": "r²SCAN+rVV10", "program": "dft", "energy_above_hull_meV_per_atom": 0, "magnetic_order": "antiferromagnetic"}, "notes_on_the_results": {"notes": ["Those differ slightly, which adds to the error of any difference between the runs, and can by itself fail a check.", "HSE06 gave no electronic permittivity. The response to a field didn't converge with the k-points of our usual mesh, and no finer one was run. So PBEsol stood in for HSE06. In our tests PBEsol+U's value was 8 to 34% above HSE06's in seven magnets, and 81% in one with a narrow gap, so it doesn't compare well with another crystal's in HSE06.", "The Born charges, as means over directions and each element's atoms, are 1.27 for Rb, 3.49 for Gd and −2.38 for Se. A line's dipole needn't follow from the mean Born charges, since their principal values run from 1.00 to 1.81 for Rb, from 1.79 to 4.34 for Gd and from −2.67 to −1.80 for Se."]}, "run_times": {"this_property": ["r²SCAN+rVV10 finite-difference Γ-point phonons with their ground state (8 atoms, 80 k-points, spin-polarised): 3.2 min on 16 vCPUs (Intel Xeon).", "r²SCAN+rVV10 single point with Berry-phase polarisation, 9 runs (8 atoms, 196 k-points, spin-polarised): 7 to 29 s each on 16 vCPUs, summing to 2.9 min.", "HSE06 single point (8 atoms, 25 k-points, spin-polarised): 41 s on 16 vCPUs (Intel Xeon).", "HSE06 DFPT permittivity and Born charges with their ground state (8 atoms, 25 k-points, spin-polarised): 9.4 min on 32 vCPUs (Intel Xeon).", "PBEsol single point, 2 runs (8 atoms, spin-polarised): 7 s (36 k-points) and 20 s (160 k-points) on 4 vCPUs.", "PBEsol single point with band energies (8 atoms, 160 k-points, bands at 88 k-points, spin-polarised): 16 s on 16 vCPUs (Intel Xeon).", "PBEsol single point with band energies (8 atoms, 160 k-points, bands at 21 k-points, spin-polarised): 21 s on 4 vCPUs (Intel Xeon).", "PBEsol DFPT permittivity and Born charges with their ground state (8 atoms, 25 k-points, spin-polarised): 22 s on 16 vCPUs (AMD EPYC).", "PBEsol DFPT permittivity and Born charges with their ground state (8 atoms, 80 k-points, further k-points of its own for the field's response, spin-polarised): 41 s on 16 vCPUs (Intel Xeon).", "Together these used 7.2 vCPU-hours."]}}